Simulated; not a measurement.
{"formula": "NaMg2InSe4", "space_group": "I-42m", "property": "effective masses", "method": {"name": "r²SCAN+rVV10 without spin–orbit coupling or phonons, as the bare bands' conductivity masses, averaged over each edge's carriers at 300 K", "program": "The DFT code and BoltzTraP2 26.3.1", "known_error": "In our tests against HSE06 with spin–orbit coupling, r²SCAN's mean masses were 8% off for the electrons of 12 semiconductors and 13% off for the holes of nine, which were mostly too light."}, "notes": ["A carrier's mass is the harmonic mean over directions.", "The distance to the next band is the least at one k-point, among the states within 0.1 eV of the edge.", "Spin–orbit coupling on its heavy atoms can change the masses markedly.", "The remaining notes are on the crystal's structure and ground state.", "The gap in r²SCAN+rVV10 is typically 20 to 30% too narrow, by our tests."], "values": {"electron_mass_mₑ": 0.25, "electron_density_of_states_mass_mₑ": 0.24, "effective_density_of_conduction_states_at_300_K_per_cm3": 2.9e+18, "conduction_bottom_at": "Γ", "distance_to_the_next_conduction_band_eV": 1.25, "hole_mass_mₑ": 1.8, "hole_masses_by_direction_mₑ": {"in the ab plane": 2.0, "along c": 1.5}, "hole_density_of_states_mass_mₑ": 5.2, "effective_density_of_valence_states_at_300_K_per_cm3": 3e+20, "valence_top_at": "Γ", "distance_to_the_next_valence_band_eV": 0.0}, "structure": {"cell": {"a": 6.221, "c": 11.538}, "sites": [["Na", "2a", 0, 0, 0], ["Mg", "4d", 0, 0.5, 0.25], ["In", "2b", 0, 0, 0.5], ["Se", "8i", 0.236, 0.236, 0.3665]], "relaxed_in": "r²SCAN+rVV10", "starting_structure": "a calculated one from the Alexandria database"}, "ground_state": {"method": "r²SCAN+rVV10", "program": "dft", "energy_above_hull_meV_per_atom": 50, "magnetic_order": "none"}, "run_times": {"this_property": ["r²SCAN+rVV10 single point with band energies (8 atoms, 75 k-points, bands at 30 k-points): 8 s on 4 vCPUs (AMD EPYC).", "r²SCAN+rVV10 single point with band energies, 5 runs (8 atoms, 75 k-points): from 9 s to 28 s (both of those: bands at 320 k-points) on 16 vCPUs, summing to 1.7 min.", "BoltzTraP2, band interpolation and Boltzmann transport (8 atoms, 4 bands, 579 irreducible k-points): 14 s on 4 vCPUs (AMD EPYC).", "Together these used 29 vCPU-minutes."]}}